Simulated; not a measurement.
{"formula": "CrF4", "space_group": "C2/c", "property": "electric field gradients and quadrupole couplings", "method": {"name": "r²SCAN+U+rVV10 (U = 1 eV on Cr)", "program": "dft", "known_error": "In our tests on 74 crystals, none a known magnet or with a U, 83 quadrupole couplings lay typically 10% from the measured ones, but small ones can be far off, and in four salts with nearly degenerate d orbitals Fe's Mössbauer splittings were mostly 1.6 to 3 times too large."}, "notes": ["The gradients are for atoms at rest. Vzz is the tensor's principal value of largest size. A coupling is the size of eQVzz/h, for the isotope's tabulated quadrupole moment Q (Stone, IAEA, INDC(NDS)-0833, 2021). A site's number counts its element's sites in the structure's order.", "The gradients are those of the magnetic state, whose order, uneven filling of the orbitals or slight distortion can give a site a gradient or an asymmetry that the structure's symmetry forbids. Where it makes a site's atoms differ, the largest is given. An NQR line leaves out the hyperfine field of that order, which would split it.", "The remaining notes are on the crystal's structure and ground state.", "In our tests on five chlorides and bromides, the gap in r²SCAN with a U was up to 1.5 eV too narrow. We have tested no fluoride, whose gap may be several eV too narrow.", "r²SCAN+U+rVV10 can choose the wrong magnetic order, or give one to a crystal that really has none."], "caution": "Some of these results are doubtful; see the notes after them.", "structure": {"cell": {"a": 14.182, "b": 9.485, "c": 7.118, "beta": 102.51}, "sites": [["Cr", "8f", 0.0028, 0.2398, 0.4971], ["Cr", "8f", 0.1913, 0.4978, 0.6156], ["F", "4e", 0, 0.3174, 0.25], ["F", "4e", 0, 0.8222, 0.25], ["F", "8f", 0.0664, 0.1008, 0.103], ["F", "8f", 0.0669, 0.4106, 0.6058], ["F", "8f", 0.109, 0.3503, -0.0011], ["F", "8f", 0.1143, 0.1683, 0.5101], ["F", "8f", 0.1855, 0.4298, 0.3617], ["F", "8f", 0.2098, 0.0976, 0.8906], ["F", "8f", 0.2443, 0.346, 0.7133]], "relaxed_in": "r²SCAN+U+rVV10 (U = 1 eV on Cr)", "starting_structure": "a measured one from the Crystallography Open Database"}, "values": {"sites": {"Cr1": {"Vzz_1e21_V_per_m2": -6.76, "asymmetry": 0.42, "Vzz_axis": "towards a neighbouring F", "isotope": "53Cr", "quadrupole_coupling_size_MHz": 24.5, "highest_NQR_line_MHz": 12.6}, "Cr2": {"Vzz_1e21_V_per_m2": -6.97, "asymmetry": 0.45, "Vzz_axis": "towards a neighbouring F", "isotope": "53Cr", "quadrupole_coupling_size_MHz": 25.3, "highest_NQR_line_MHz": 13.0}, "F1": {"Vzz_1e21_V_per_m2": 13.5, "asymmetry": 0.47}, "F2": {"Vzz_1e21_V_per_m2": 15.2, "asymmetry": 0.26}, "F3": {"Vzz_1e21_V_per_m2": -10.6, "asymmetry": 0.91}, "F4": {"Vzz_1e21_V_per_m2": 12.5, "asymmetry": 0.3}, "F5": {"Vzz_1e21_V_per_m2": 12.8, "asymmetry": 0.23}, "F6": {"Vzz_1e21_V_per_m2": -10.9, "asymmetry": 0.97}, "F7": {"Vzz_1e21_V_per_m2": 14.4, "asymmetry": 0.32}, "F8": {"Vzz_1e21_V_per_m2": -11.3, "asymmetry": 0.84}, "F9": {"Vzz_1e21_V_per_m2": -10.9, "asymmetry": 0.98}}}, "ground_state": {"method": "r²SCAN+U+rVV10", "program": "dft", "energy_above_hull_meV_per_atom": 0, "magnetic_order": "antiferromagnetic"}, "notes_on_the_results": {"notes": ["By Löwdin's projections, Cr1's d orbitals hold 3.94 electrons, and dxy + dx²−y² − (dxz + dyz)/2 − dz² is −0.44, with z along the axis of Vzz; Cr2's d orbitals hold 3.94 electrons, and dxy + dx²−y² − (dxz + dyz)/2 − dz² is −0.44, with z along the axis of Vzz. These counts move charge from anions to cations, so they compare only between sites with like neighbours, and to about 0.03 electron. A positive imbalance makes Vzz more positive, but uneven p orbitals, which aren't counted, often outweigh it.", "Where the asymmetry is near 1, Vzz's sign and axis say little.", "The remaining notes are on the crystal's structure and ground state.", "Its volume ends 6% smaller than in the measured structure from which it began. The calculation leaves out thermal and zero-point expansion.", "The electrons with a U may settle in several states, and this is the lowest that a search found in this cell."]}, "run_times": {"this_property": ["r²SCAN+U+rVV10 single point with electric field gradients (40 atoms, 96 k-points, spin-polarised): 1.7 min on 16 vCPUs (AMD EPYC).", "r²SCAN+U+rVV10 single point (40 atoms, 96 k-points, spin-polarised): 1.9 min on 16 vCPUs (AMD EPYC).", "Together these used 57 vCPU-minutes."]}}